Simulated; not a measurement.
{"series": "on bare W(110): first HL dissociates at a bond to H; and in this step the two parts join again and leave", "what_changes": "the ligand L", "about": "These values are gathered from the members' own records, and the series may have further members that aren't given here. A pair of members is compared in the methods that have both. The methods disagree on it if two put it in opposite orders, each by more than any stated margin, and it's otherwise too close to tell if one is within that margin. Signs are counted likewise. A percentage is null where the mean size is within the margin. Agreement between methods doesn't show that they're right.", "quantities": [{"quantity": "the barrier from the lowest earlier minimum on the surface to the saddle, in eV", "methods_and_checks": ["Plane-wave PAW DFT on slabs in the DFT code, with no zero-point terms. A learned potential proposed the structures, r²SCAN+rVV10 converged them, and any other method is a single point on those. Too few measurements were found to check this sort of step. Against the barrier to H₂'s desorption from Cu(111), derived from experiments, r²SCAN+rVV10 was 0.10 eV too high (11% of its size). On the same structures the error was 0.01 eV (1%) in rev-vdW-DF2, 0.01 eV (1%) in RPBE. RPBE has no dispersion term, so can put a state that dispersion binds, as it does a large adsorbed molecule, far too high. The methods' agreement is therefore also counted without it."], "members": [{"member": "Br", "note": "The path rises with no saddle."}, {"member": "Cl", "note": "On a finer k-mesh, r²SCAN+rVV10 gives 2.56 eV.", "r²SCAN+rVV10": 2.63, "rev-vdW-DF2": 2.36, "RPBE": 2.15}, {"member": "Cp", "r²SCAN+rVV10": 0.95, "rev-vdW-DF2": 0.9, "RPBE": 0.91}, {"member": "Et", "r²SCAN+rVV10": 1.66, "rev-vdW-DF2": 1.41, "RPBE": 1.19}, {"member": "F", "r²SCAN+rVV10": 1.86, "rev-vdW-DF2": 1.67, "RPBE": 1.55}, {"member": "Me", "r²SCAN+rVV10": 1.8, "rev-vdW-DF2": 1.56, "RPBE": 1.38}, {"member": "NMe₂", "r²SCAN+rVV10": 1.74, "rev-vdW-DF2": 1.57, "RPBE": 1.39}, {"member": "OMe", "r²SCAN+rVV10": 1.96, "rev-vdW-DF2": 1.78, "RPBE": 1.65}], "agreement": {"margin": 0.03, "all methods but RPBE": {"on_each_member's_sign": {"agree": 7, "disagree": 0}, "on_each_pair's_order": {"agree": 20, "disagree": 0, "too_close_to_tell": 1}}, "all methods": {"on_each_member's_sign": {"agree": 7, "disagree": 0}, "on_each_pair's_order": {"agree": 20, "disagree": 0, "too_close_to_tell": 1}}, "rev-vdW-DF2 against r²SCAN+rVV10": {"on_each_member's_sign": {"agree": 7, "disagree": 0}, "on_each_pair's_order": {"agree": 20, "disagree": 0, "too_close_to_tell": 1}, "mean_difference": -0.193, "mean_absolute_difference_as_percent_of_the_mean_size": 10.7, "mean_absolute_difference_in_changes_between_members_as_percent_of_their_mean_size": 15.3}, "RPBE against r²SCAN+rVV10": {"on_each_member's_sign": {"agree": 7, "disagree": 0}, "on_each_pair's_order": {"agree": 20, "disagree": 0, "too_close_to_tell": 1}, "mean_difference": -0.34, "mean_absolute_difference_as_percent_of_the_mean_size": 18.9, "mean_absolute_difference_in_changes_between_members_as_percent_of_their_mean_size": 30.4}}}, {"quantity": "the largest rise on the whole way from the reactants to the products, any desorption included, in eV", "methods_and_checks": ["Plane-wave PAW DFT on slabs in the DFT code, with no zero-point terms. A learned potential proposed the structures, r²SCAN+rVV10 converged them, and any other method is a single point on those. Too few measurements were found to check this sort of step. Against the barrier to H₂'s desorption from Cu(111), derived from experiments, r²SCAN+rVV10 was 0.10 eV too high (11% of its size). On the same structures the error was 0.01 eV (1%) in rev-vdW-DF2, 0.01 eV (1%) in RPBE. RPBE has no dispersion term, so can put a state that dispersion binds, as it does a large adsorbed molecule, far too high. The methods' agreement is therefore also counted without it."], "members": [{"member": "Br", "note": "No saddle was found.", "r²SCAN+rVV10": 3.29, "rev-vdW-DF2": 2.91, "RPBE": 2.28}, {"member": "Cl", "note": "On a finer k-mesh, r²SCAN+rVV10 gives 2.97 eV.", "r²SCAN+rVV10": 3.04, "rev-vdW-DF2": 2.69, "RPBE": 2.15}, {"member": "Cp", "r²SCAN+rVV10": 3.69, "rev-vdW-DF2": 3.19, "RPBE": 1.75}, {"member": "Et", "r²SCAN+rVV10": 1.66, "rev-vdW-DF2": 1.41, "RPBE": 1.19}, {"member": "F", "r²SCAN+rVV10": 2.19, "rev-vdW-DF2": 1.89, "RPBE": 1.55}, {"member": "Me", "r²SCAN+rVV10": 1.8, "rev-vdW-DF2": 1.56, "RPBE": 1.38}, {"member": "NMe₂", "r²SCAN+rVV10": 2.45, "rev-vdW-DF2": 2.15, "RPBE": 1.39}, {"member": "OMe", "r²SCAN+rVV10": 2.69, "rev-vdW-DF2": 2.35, "RPBE": 1.65}], "agreement": {"margin": 0.03, "all methods but RPBE": {"on_each_member's_sign": {"agree": 8, "disagree": 0}, "on_each_pair's_order": {"agree": 28, "disagree": 0}}, "all methods": {"on_each_member's_sign": {"agree": 8, "disagree": 0}, "on_each_pair's_order": {"agree": 24, "disagree": 3, "too_close_to_tell": 1}}, "rev-vdW-DF2 against r²SCAN+rVV10": {"on_each_member's_sign": {"agree": 8, "disagree": 0}, "on_each_pair's_order": {"agree": 28, "disagree": 0}, "mean_difference": -0.333, "mean_absolute_difference_as_percent_of_the_mean_size": 12.8, "mean_absolute_difference_in_changes_between_members_as_percent_of_their_mean_size": 10.9}, "RPBE against r²SCAN+rVV10": {"on_each_member's_sign": {"agree": 8, "disagree": 0}, "on_each_pair's_order": {"agree": 24, "disagree": 3, "too_close_to_tell": 1}, "mean_difference": -0.934, "mean_absolute_difference_as_percent_of_the_mean_size": 35.9, "mean_absolute_difference_in_changes_between_members_as_percent_of_their_mean_size": 61.0}}}, {"quantity": "the reaction energy, in eV", "methods_and_checks": ["Plane-wave PAW DFT on slabs in the DFT code, with no zero-point terms. A learned potential proposed the structures, r²SCAN+rVV10 converged them, and any other method is a single point on those. Too few measurements were found to check this sort of step. Against the barrier to H₂'s desorption from Cu(111), derived from experiments, r²SCAN+rVV10 was 0.10 eV too high (11% of its size). On the same structures the error was 0.01 eV (1%) in rev-vdW-DF2, 0.01 eV (1%) in RPBE. RPBE has no dispersion term, so can put a state that dispersion binds, as it does a large adsorbed molecule, far too high. The methods' agreement is therefore also counted without it."], "members": [{"member": "Br", "r²SCAN+rVV10": 3.29, "rev-vdW-DF2": 2.91, "RPBE": 2.28}, {"member": "Cl", "note": "On a finer k-mesh, r²SCAN+rVV10 gives 2.97 eV.", "r²SCAN+rVV10": 3.04, "rev-vdW-DF2": 2.69, "RPBE": 2.05}, {"member": "Cp", "r²SCAN+rVV10": 3.69, "rev-vdW-DF2": 3.19, "RPBE": 1.75}, {"member": "Et", "r²SCAN+rVV10": 1.36, "rev-vdW-DF2": 1.0, "RPBE": 0.08}, {"member": "F", "r²SCAN+rVV10": 2.19, "rev-vdW-DF2": 1.89, "RPBE": 1.43}, {"member": "Me", "r²SCAN+rVV10": 1.27, "rev-vdW-DF2": 0.96, "RPBE": 0.3}, {"member": "NMe₂", "r²SCAN+rVV10": 2.45, "rev-vdW-DF2": 2.15, "RPBE": 1.04}, {"member": "OMe", "r²SCAN+rVV10": 2.69, "rev-vdW-DF2": 2.35, "RPBE": 1.49}], "agreement": {"margin": 0.03, "all methods but RPBE": {"on_each_member's_sign": {"agree": 8, "disagree": 0}, "on_each_pair's_order": {"agree": 28, "disagree": 0}}, "all methods": {"on_each_member's_sign": {"agree": 8, "disagree": 0}, "on_each_pair's_order": {"agree": 24, "disagree": 4}}, "rev-vdW-DF2 against r²SCAN+rVV10": {"on_each_member's_sign": {"agree": 8, "disagree": 0}, "on_each_pair's_order": {"agree": 28, "disagree": 0}, "mean_difference": -0.355, "mean_absolute_difference_as_percent_of_the_mean_size": 14.2, "mean_absolute_difference_in_changes_between_members_as_percent_of_their_mean_size": 6.7}, "RPBE against r²SCAN+rVV10": {"on_each_member's_sign": {"agree": 8, "disagree": 0}, "on_each_pair's_order": {"agree": 24, "disagree": 4}, "mean_difference": -1.2, "mean_absolute_difference_as_percent_of_the_mean_size": 47.8, "mean_absolute_difference_in_changes_between_members_as_percent_of_their_mean_size": 39.2}}}]}